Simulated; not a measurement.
{"formula": "K3AgMnCl6", "space_group": "R-3c", "property": "magnetic ordering temperature, exchange couplings and magnons", "method": {"name": "r²SCAN+U+rVV10 (U = 1.7 eV on Mn) fit to collinear orders' energies, with a classical Monte Carlo", "program": "The DFT code and UppASD 6.0.2", "known_error": "On oxides and fluorides with a U it was mostly too low, and came within a quarter of the measured ordering temperature for 7 of 9 in our first test but only 1 of 11 in a second, where it gave 0.1 to 2 times the measured one, and it was far too high for a ferromagnetic iodide."}, "notes": ["These values belong to the calculated collinear order, which may well not be the real one, and another order would have others.", "The couplings are from the energies of collinear orders, with the relaxed crystal held. 10 runs were made, in cells of up to 44 atoms. The k-meshes have 8 to 27 points.", "The model leaves out anisotropy, which can hold a collinear order against a small gain.", "The Curie–Weiss temperature is much rougher than an ordering temperature, and can have the wrong sign where couplings compete.", "A coupling's neighbours are the number of such pairs that an atom of its first site has, on average.", "With the same couplings, quantum spins S would have mean-field and Curie–Weiss temperatures (S + 1)/S times as large as these classical ones.", "With a U the couplings and magnons may still be too strong. Classical spins order too low, which can hide that in the temperature.", "The remaining notes are on the crystal's structure and ground state.", "In our tests on five chlorides and bromides, the gap in r²SCAN with a U was up to 1.5 eV too narrow.", "r²SCAN+U+rVV10 can choose the wrong magnetic order, or give one to a crystal that really has none."], "caution": "Some of these results are doubtful; see the notes after them.", "structure": {"cell": {"a": 11.92, "c": 13.656}, "sites": [["K", "18e", 0.3802, 0, 0.25], ["Ag", "6a", 0, 0, 0.25], ["Mn", "6b", 0, 0, 0], ["Cl", "36f", 0.0282, 0.1835, 0.3888]], "relaxed_in": "r²SCAN+U+rVV10 (U = 1.7 eV on Mn)", "starting_structure": "a guess, made by putting other elements into another crystal's structure, and relaxing or resizing it with learned potentials"}, "values": {"neel_temperature_K": null, "mean_field_temperature_K": null, "curie_weiss_temperature_K": -2.3, "model_keeps_the_order": false, "magnon_bandwidth_meV": null, "mean_spins_with_what_they_induce_μB": {"Mn": 5.0}, "chief_couplings": [{"pair": "Mn–Mn", "distance_Å": 6.83, "neighbours": 2, "spins": "opposed", "J_meV": -0.09}, {"pair": "Mn–Mn", "distance_Å": 7.25, "neighbours": 6, "spins": "opposed", "J_meV": -0.03}, {"pair": "Mn–Mn", "distance_Å": 8.25, "neighbours": 6, "spins": "parallel", "J_meV": -0.04}]}, "ground_state": {"method": "r²SCAN+U+rVV10", "program": "dft", "energy_above_hull_meV_per_atom": 0, "magnetic_order": "antiferromagnetic", "kind_of_order_is_decided_in_this_method": false}, "notes_on_the_results": {"notes": ["They are fitted to E = −Σ J e·e over pairs of unit vectors, so a positive J favours parallel spins. There are 3 couplings, out to 8.3 Å, which take in those of longer bonds. The fit misses the energies by 0.00 meV per spin, where those energies span 0.42 meV per spin. One of the orders lies 0.08 meV per spin below the calculated order.", "All of one atom's couplings add up to: Mn +0.10 meV. In such a sum each counts as positive where it favours this order. In the model, parallel spins lie 0.35 meV per spin above this order, with the structure held.", "Cooled in UppASD, the model ends in a spiral or canted state, 0.10 meV per spin below this order. That gain is 67.8% of the cooled state's energy. In that state the Mn–Mn pairs at 7.25 Å that are opposed in this order have a mean cosine of +0.24, and the Mn–Mn pairs at 8.25 Å that are parallel in this order have a mean cosine of −0.89.", "In a classical Monte Carlo (UppASD) the cooled state orders at 0.70 K, against 1.2 K in mean field. Since that state isn't the collinear order that was calculated, neither of its temperatures is given as a value.", "The remaining notes are on the crystal's structure and ground state.", "The magnetic order is undecided, since the lowest states are too close to rank with confidence.", "The gap depends on the order: in r²SCAN+U+rVV10 and on the same k-points, another state, with a net moment of 5.0 μB per formula unit, has a gap that is 0.14 eV narrower."]}, "run_times": {"this_property": ["r²SCAN+U+rVV10 single point, 10 runs (spin-polarised): from 6 s (22 atoms, 3×3×3 k-mesh) to 34 s (44 atoms, 12 k-points) on 16 vCPUs, summing to 3.5 min.", "UppASD, classical Heisenberg Monte Carlo temperature scan with the model's ground state (2 spins and 14 couplings per cell, supercells of some thousands of spins): 23 s on 16 vCPUs (AMD EPYC).", "Together these used 62 vCPU-minutes."]}}